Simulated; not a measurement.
{"formula": "Rb3NpO4(OH)2·3H2O", "space_group": "C2/c", "property": "elastic stiffness", "method": {"name": "r²SCAN, from the stresses under strains of about 1% with the atoms relaxed, at 0 K", "program": "dft", "known_error": "In our tests of r²SCAN on semiconductors and insulators without moments, the bulk modulus was typically 6% from the measured one (167 crystals), and the shear modulus 4%, mostly too high (57)."}, "notes": ["The constants are the independent ones, in Voigt's notation, with x along a and y in the plane of a and b.", "The first three moduli are a polycrystal's, as Hill's means of Reuss's and Voigt's bounds, and they give the sound speeds and the Debye temperature. The hydrostatic bulk modulus is a single crystal's, in the limit of zero pressure. The minimum conductivity is Cahill's estimate of what vibrations alone would carry in the same solid fully disordered, at high temperature, and isn't the crystal's.", "An elastically stable crystal can still have unstable vibrations.", "The values leave out spin–orbit coupling.", "The remaining notes are on the crystal's structure and ground state.", "Where empty 5f levels set the gap, that in r²SCAN can be far narrower than a hybrid functional's, and we haven't tested it against measurement.", "With spin–orbit coupling a gap in r²SCAN is usually too narrow, so it needn't be nearer the real one than the gap without."], "structure": {"cell": {"a": 12.204, "b": 11.001, "c": 7.824, "beta": 92.11}, "sites": [["Rb", "4e", 0, 0.0612, 0.25], ["Rb", "8f", 0.2, 0.4081, 0.4575], ["Np", "4c", 0.25, 0.25, 0], ["O", "4e", 0, 0.5126, 0.25], ["O", "8f", 0.0744, 0.3458, 0.9959], ["O", "8f", 0.0766, 0.1764, 0.5715], ["O", "8f", 0.1872, 0.117, 0.876], ["O", "8f", 0.2211, 0.1745, 0.2079], ["H", "8f", 0.0179, 0.2388, 0.5568], ["H", "8f", 0.0299, 0.4313, 0.842], ["H", "8f", 0.0561, 0.3896, 0.0987], ["H", "8f", 0.1028, 0.1764, 0.6909]], "relaxed_in": "r²SCAN", "starting_structure": "a calculated one from the Materials Project"}, "values": {"bulk_modulus_GPa": 28.0, "shear_modulus_GPa": 11.3, "young_modulus_GPa": 29.9, "poisson_ratio": 0.32, "elastically_stable": true, "elastic_constants_GPa": {"C11": 46.7, "C12": 22.2, "C13": 19.5, "C22": 45.1, "C23": 16.8, "C33": 53.1, "C44": 9.5, "C55": 10.3, "C66": 11.4, "C15": 5.5, "C25": 0.3, "C35": 8.7, "C46": 1.6}, "density_g_per_cm3": 4.08, "hydrostatic_bulk_modulus_GPa": 26.8, "bulk_modulus_bounds_GPa": [26.8, 29.1], "shear_modulus_bounds_GPa": [10.6, 12.0], "universal_anisotropy_index": 0.74, "bulk_over_shear_modulus": 2.47, "young_moduli_along_x_y_z_GPa": [31.8, 32.0, 38.3], "linear_compressibilities_along_x_y_z_per_TPa": [12.7, 10.9, 13.8], "longitudinal_sound_speed_km_per_s": 3.25, "transverse_sound_speed_km_per_s": 1.66, "mean_sound_speed_km_per_s": 1.86, "debye_temperature_K": 239, "minimum_lattice_thermal_conductivity_W_per_m_K": 0.68}, "ground_state": {"method": "r²SCAN", "program": "dft", "energy_above_hull_meV_per_atom": 0, "magnetic_order": "none"}, "run_times": {"this_property": ["r²SCAN relaxation in a fixed cell for the elastic constants, 9 runs (42 atoms, 36 k-points): from 43 s (3 steps) to 2.4 min (9 steps) on 16 vCPUs (AMD EPYC), summing to 17 min."]}}